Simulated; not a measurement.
{"formula": "MnGa2Te3S", "space_group": "P1", "property": "band gap", "method": {"name": "HSE06, without phonons or spin–orbit coupling, but for the values that name the coupling", "program": "dft", "known_error": "In our tests on eight chalcogenides of divalent manganese, HSE06 missed the measured gap by 0.3 eV on average, and was about 1 eV too narrow in the one oxide."}, "notes": ["Whether the gap is direct is judged in the zone of the magnetic cell, which is twice as large as the crystal's primitive cell and folds its bands.", "That is with the moments along c, and is only an estimate, since a magnet's band edges may be other states in the two methods.", "The remaining notes are on the crystal's structure and ground state.", "r²SCAN+rVV10 can choose the wrong magnetic order, or give one to a crystal that really has none."], "values": {"band_gap_eV": 2.07, "gap_type": "indirect", "least_direct_gap_eV": 2.36, "band_gap_with_spin_orbit_eV": 1.96}, "structure": {"cell": {"a": 5.889, "b": 5.998, "c": 6.994, "alpha": 115.04, "beta": 113.26, "gamma": 91.16}, "sites": [["Mn", "1a", 0, 0, 0], ["Ga", "1a", 0.2291, 0.6946, 0.4673], ["Ga", "1a", 0.4544, 0.4567, 0.9861], ["Te", "1a", 0.0678, 0.5585, 0.7092], ["Te", "1a", 0.5944, 0.1013, 0.7083], ["Te", "1a", 0.8393, 0.8489, 0.2527], ["S", "1a", 0.3506, 0.3619, 0.2344]], "relaxed_in": "r²SCAN+rVV10", "starting_structure": "a calculated one from the Open Quantum Materials Database"}, "ground_state": {"method": "r²SCAN+rVV10", "program": "dft", "energy_above_hull_meV_per_atom": 51, "band_gap_eV": 1.46, "band_gap_with_spin_orbit_eV": 1.35, "magnetic_order": "antiferromagnetic"}, "notes_on_the_results": {"notes": ["The gap with spin–orbit coupling is HSE06's, less the 0.11 eV that the coupling takes from the gap in r²SCAN+rVV10 on this structure."]}, "run_times": {"this_property": ["HSE06 single point with band energies (14 atoms, 24 k-points, bands at 6 k-points, spin-polarised): 2.1 min on 16 vCPUs (AMD EPYC)."]}}